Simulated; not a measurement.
{"formula": "Cs2LaCeSe4", "space_group": "P-3m1", "property": "refractive index and optical absorption", "method": {"name": "r²SCAN+rVV10 by independent particles, moved to HSE06's gap, without excitons, local fields, phonons or spin–orbit coupling", "program": "dft", "known_error": "We have no test on magnets, and in our tests on 54 other crystals with direct gaps over 1.2 eV, it missed the refractive index measured below the gap by 3% on average."}, "notes": ["Spin–orbit coupling, which is left out, splits a partly filled f shell, and may change the gap and this spectrum markedly.", "The onsets share the error of HSE06's gap. We have no test on such magnets, and in our tests on 44 magnetic insulators of 3d metals HSE06 missed the measured gap by 0.7 eV on average.", "The remaining notes are on the crystal's structure and ground state.", "r²SCAN leaves the 4f electron of trivalent Ce at the Fermi level, which can make an insulator a metal. A partly filled 4f shell has several states in r²SCAN, and a calculation can end in one that is up to 0.1 eV per atom above the lowest.", "r²SCAN+rVV10 can choose the wrong magnetic order, or give one to a crystal that really has none."], "caution": "Some of these results are doubtful; see the notes after them.", "structure": {"cell": {"a": 4.427, "c": 16.613}, "sites": [["Cs", "2d", "1/3", "2/3", 0.2511], ["La", "1a", 0, 0, 0], ["Ce", "1b", 0, 0, 0.5], ["Se", "2d", "1/3", "2/3", 0.5953], ["Se", "2d", "1/3", "2/3", 0.9024]], "relaxed_in": "r²SCAN+rVV10", "starting_structure": "a calculated one from the Open Quantum Materials Database"}, "values": {"refractive_index_at_long_wavelengths": 2.07, "electronic_permittivity": 4.28, "refractive_index_at_589_nm": 2.13, "refractive_index_at_589_nm_by_polarisation": {"across c": 2.16, "along c": 2.08}, "birefringence_at_long_wavelengths": 0.066, "birefringence_at_589_nm": 0.077, "abbe_number": 23, "onset_of_direct_absorption_at_1_per_μm_eV": 4.78, "onset_above_band_gap_eV": 1.81, "onset_of_direct_absorption_at_10_per_μm_eV": 4.87, "direct_absorption_at_589_nm_per_μm": 0, "efficiency_of_an_ideal_solar_cell_0.5_μm_thick_by_direct_absorption_percent": 1.9}, "ground_state": {"method": "r²SCAN+rVV10", "program": "dft", "energy_above_hull_meV_per_atom": 0, "magnetic_order": "antiferromagnetic", "kind_of_order_is_decided_in_this_method": false}, "notes_on_the_results": {"notes": ["Every transition is moved up by 2.01 eV, which makes the least direct gap 2.97 eV, as in HSE06. That is also its band gap.", "The transition across r²SCAN+rVV10's least direct gap is weak: its Kane energy 2|p|²/m is 0.01 eV, as a mean over polarisations (0.02 across c and 0.01 along c). That is summed over the 2 transitions within about 0.03 eV of the lowest. The first transition at that point whose mean Kane energy is 1 eV or more lies 1.86 eV higher.", "Direct absorption that is under 1 per μm, but can still matter in a thick piece, begins at the least direct gap of 2.97 eV.", "Some polarisation reaches 1 per μm at 3.04 eV, but from 3.91 to 4.75 eV none does, and only at 4.79 eV do they all. By axis, it is first reached at 3.11 eV across c and 4.76 eV along c. In between, the strongest absorption falls back to 0.24 per μm, at 4.07 eV.", "Up to 10 eV, the mean ε₂, smoothed by 0.1 eV, has peaks of 5.6 at 6.1 eV and 8.7 at 8.1 eV.", "Sunlight (AM1.5G) offers 2.0 mA/cm² above the band gap of 2.97 eV, of which a film 500 nm thick on a mirror, with no reflection at its front, absorbs 0.8. With only the radiative loss of a perfect absorber with that gap, a film's efficiency would be 1.9%. That is as uncertain as the absorption near the edge.", "The shift exceeds the gap that it corrects, so the strength of the absorption near the edge is uncertain. Where that absorption is strong, the index is uncertain too, even at long wavelengths. In a magnet one shift for all transitions is crude, and those within an ion's own shell, which colour many such crystals, are missing. r²SCAN+rVV10 misplaces the f levels of La and Ce, so the transitions from or to them are unreliable.", "A weaker band lies below the main absorption, and the onset at 1 per μm may be either's.", "The remaining notes are on the crystal's structure and ground state.", "The magnetic order is undecided, since the lowest states are too close to rank with confidence.", "Beside the open 4f shell of trivalent Ce, the gap in r²SCAN+rVV10 usually opens at the 4f levels, and one of this size was typically a third of HSE06's in our tests."]}, "run_times": {"this_property": ["HSE06 single point with band energies (16 atoms, 18 k-points, bands at 6 k-points, spin-polarised): 10 min on 32 vCPUs (Intel Xeon).", "r²SCAN+rVV10 single point with independent-particle optics, 2 runs (16 atoms, 150 k-points, spin-polarised): 82 s (1 k-point for the optics, 75 empty bands) and 85 min (144 empty bands, k·p interpolation between the k-points) on 16 vCPUs (AMD EPYC).", "Together these used 28 vCPU-hours."]}}